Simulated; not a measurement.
{"material": "amorphous Cu₆₄La₂₃Mg₁₃", "nominal_atomic_percent": {"Cu": 64.0, "La": 23.0, "Mg": 13.0}, "how_its_cells_were_made": "The learned potential PET-MAD-S 1.6 cooled 6 melts of about 100 atoms (starting temperature 1700 to 1900 K) at 19 to 21 K/ps, with its pressure corrected to DFT's, to 45% of their starting temperature, and then to 300 K in a few ps. VASP, in r²SCAN at one k-point, without spin, then relaxed each glass's atoms and volume at 0 K. So fast a quench leaves more disorder than a real glass has, and the composition may really crystallise or unmix.", "cell": "Number 5 of 6. One cell's values scatter about the glass's.", "atoms_in_the_cell": {"Cu": 63, "La": 23, "Mg": 13}, "structure": {"method": "A learned potential's quench, relaxed in r²SCAN by VASP.", "cubic_cell_side_angstrom": 12.34, "positions_angstrom": {"Cu": [[1.36, 7.17, 8.69], [3.23, 11.5, 5.34], [6.34, 6.61, 2.2], [8.96, 10.09, 2.89], [2.96, 0.45, 10.36], [8.39, 2.89, 11.27], [6.22, 7.29, 10.89], [1.8, 0.41, 0.28], [8.21, 5.28, 3.38], [0.79, 5.09, 0.2], [8.39, 7.72, 2.97], [3.48, 8.9, 4.78], [8.17, 6.51, 9.62], [11.95, 9.17, 9.15], [0.38, 3.73, 4.94], [0.03, 7.47, 1.32], [6.82, 4.42, 10.39], [0.16, 5.76, 3.21], [11.26, 1.21, 7.88], [4.77, 4.22, 6.58], [0.14, 9.15, 11.55], [6.45, 4.23, 2.1], [3.68, 6.98, 9.92], [8.19, 9.09, 5.08], [4.25, 11.59, 12.11], [5.74, 8.58, 8.88], [9.88, 2.27, 9.46], [9.95, 12.33, 3.33], [4.56, 10.58, 3.31], [11.81, 1.42, 0.86], [4.7, 2.58, 2.26], [11.27, 4.12, 1.7], [11.68, 11.32, 4.53], [1.55, 8.04, 3.41], [3.63, 2.88, 4.53], [2.56, 3.19, 6.76], [4.95, 11.95, 8.95], [8.44, 11.89, 1.19], [1.57, 10.53, 3.88], [11.76, 5.98, 5.64], [2.83, 12.03, 7.8], [1.95, 7.32, 11.91], [10.29, 6.21, 2.37], [3.03, 5.31, 8.17], [9.55, 4.59, 9.96], [1.52, 1.6, 8.56], [0.64, 0.15, 2.63], [4.28, 8.28, 11.98], [6.15, 2.9, 0.08], [1.85, 5.32, 10.34], [9.77, 0.77, 11.66], [6.3, 9.0, 3.63], [5.61, 10.11, 10.67], [3.94, 1.7, 0.03], [7.2, 10.74, 8.76], [9.91, 8.29, 1.01], [4.26, 4.96, 2.98], [4.27, 1.29, 6.47], [11.48, 1.99, 3.33], [5.11, 0.47, 4.33], [9.2, 0.02, 9.19], [9.18, 6.64, 5.37], [2.15, 6.23, 1.89]], "La": [[8.35, 5.73, 0.28], [6.88, 0.47, 10.89], [0.05, 4.13, 8.11], [11.2, 10.88, 1.08], [1.03, 0.98, 5.65], [6.55, 2.85, 4.73], [2.44, 5.77, 5.15], [9.17, 9.44, 10.41], [11.37, 6.7, 10.88], [1.67, 3.11, 2.15], [8.88, 2.32, 1.82], [12.24, 12.19, 10.26], [2.27, 9.92, 1.19], [6.74, 9.44, 0.88], [1.1, 9.4, 6.58], [4.39, 2.76, 9.11], [8.47, 4.33, 7.41], [5.54, 10.44, 6.4], [2.71, 9.79, 9.94], [11.13, 8.5, 4.06], [4.26, 5.18, 12.31], [9.88, 10.85, 6.93], [6.12, 6.57, 5.12]], "Mg": [[5.71, 5.92, 8.56], [9.89, 1.59, 5.54], [3.19, 0.38, 2.71], [7.56, 11.79, 4.16], [5.88, 0.34, 1.73], [11.11, 3.27, 11.55], [1.67, 2.75, 11.09], [10.32, 4.3, 4.31], [3.78, 7.79, 7.38], [4.15, 7.72, 2.5], [10.74, 7.34, 7.61], [7.16, 0.87, 7.41], [7.87, 8.08, 7.5]]}}, "density": {"method": "The volume that VASP's r²SCAN gave after the learned potential's quench.", "known_error": "Against 31 measured amorphous metals it was 3% high on average, and its root-mean-square error in a change was 9%.", "g_per_cm3": 6.64}, "resistivity": {"method": "Calculated by the Kubo–Greenwood formula, in r²SCAN without spin, by our plane-wave PAW DFT code, at 500 eV on a shifted 3×3×3 mesh. The formula's delta function is broadened to a half-width of 0.1 eV at 1/e of its height. The conductivity is averaged over the axes. The structure is VASP's relaxed one, with no thermal motion, so the temperature enters only by the Fermi function. Spin–orbit coupling, localisation beyond the cell, and a real sample's impurities, voids and surfaces are left out.", "known_error": "It narrowly missed our bar on 93 measured amorphous metals with under 40% of Mn, Fe and Co. It was about 10% low on average, and the root-mean-square error of the logarithm was 26% (32% among films), against 53% for one constant. By a split made afterwards, the 71 that are based on transition metals give 21% against 28%, with 83% of clearly different pairs in the right order, where our bar is 85%. All ten that measure over 300 µΩ cm came out at 0.4 to 0.7 of that. Only one of the 93 held nitrogen, and none was a boride or phosphide of an early transition metal.", "at_300_k_microohm_cm": 135.0, "at_other_broadenings_microohm_cm": {"0.05 eV": 138.0, "0.2 eV": 134.0, "0.4 eV": 137.0}, "notes_on_the_results": {"cautions": ["Among the checked alloys that were calculated at 100 to 200 µΩ cm, one constant did as well as this method (22%), so a small difference from another such alloy may not be real."]}}, "density_of_states": {"method": "Our sums over the same levels, in r²SCAN without spin, by our plane-wave PAW DFT code, each broadened by exp(−x²/s²) with s = 0.15 eV, and counting both spins.", "known_error": "It wasn't checked against measurements. A measured Sommerfeld coefficient is larger than the bare one, by the electrons' coupling to vibrations and spins.", "at_the_fermi_level_per_ev_and_atom": 0.56}, "run_times": ["r²SCAN ground state and Kubo–Greenwood sums in our DFT code (99 atoms): 431 s on 16 vCPUs (AMD EPYC)."]}